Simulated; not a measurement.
{"formula": "TiMnPtAl", "space_group": "F-43m", "property": "piezoelectric response", "method": {"name": "r²SCAN, from the Berry phases and stresses of strained cells, the Born charges and the vibrations at Γ, at 0 K", "program": "dft", "known_error": "In our tests of r²SCAN on three crystals like wurtzite, d₃₃ was 2 to 20% from the measured one, and a soft crystal's coefficients, or those whose electrons' and atoms' parts largely cancel, can be much further off."}, "notes": ["The coefficients are the independent ones of one domain, in Voigt's notation, with x along a and y in the plane of a and b. e is for a held strain, and d for a free crystal. Both change sign in the inverted crystal.", "The values leave out spin–orbit coupling.", "The remaining notes are on the crystal's structure and ground state.", "In an intermetallic compound, boride, carbide or silicide of a transition metal, the gap in r²SCAN can be too wide as well as too narrow."], "values": {"largest_longitudinal_e_C_per_m2": 1.65, "largest_longitudinal_d_pC_per_N": 6.5, "largest_shear_d_pC_per_N": 11.3, "size_of_hydrostatic_d_pC_per_N": 0.0, "largest_longitudinal_g_mV_m_per_N": 15.8, "largest_thickness_coupling_k2_percent": 1.8, "largest_shear_thickness_coupling_k2_percent": 3.9, "largest_clamped_film_e31f_C_per_m2": 1.51, "largest_harvesting_figure_GPa": 5.6, "e_C_per_m2": {"e14": -1.43}, "d_pC_per_N": {"d14": -11.3}, "elastic_constants_GPa": {"C11": 360, "C12": 132, "C44": 126}}, "structure": {"cell": {"a": 6.014}, "sites": [["Ti", "4a", 0, 0, 0], ["Mn", "4c", 0.25, 0.25, 0.25], ["Pt", "4d", 0.75, 0.75, 0.75], ["Al", "4b", 0.5, 0.5, 0.5]], "relaxed_in": "r²SCAN", "starting_structure": "a calculated one from the Open Quantum Materials Database"}, "ground_state": {"method": "r²SCAN", "program": "dft", "energy_above_hull_meV_per_atom": 44, "magnetic_order": "none"}, "notes_on_the_results": {"notes": ["The longitudinal e is largest in size along [111], at −1.65 C/m². Of that, −0.61 comes from the electrons with the atoms held, and −1.04 from the atoms' shifts, to which the vibration at 270 cm⁻¹ (59% Ti and 40% Mn, by kinetic energy) gives −1.19.", "A plate's most nearly longitudinal thickness vibration has a coupling k² of up to 1.8%, with the plate's normal along [111]. Along it, the static permittivity with the cell held is 44.8, and the stiffness against stretching is 377 GPa. A shear thickness vibration's k² is up to 3.9%, with the normal along [110]. Its motion is along (x, y, z) = (0.00, 0.00, 1.00), with an e of 1.43 C/m² in size and a stiffness at zero field of 126 GPa. The static permittivity along that normal is 44.8.", "In a film that its substrate holds in the plane, the transverse coefficient e₃₁,f, which is the charge on its faces for a stretch in the plane, is up to 1.51 C/m² in size, with the film's normal along (x, y, z) = (0.42, 0.42, 0.80). With that normal, e₃₁,f is +1.51 C/m² for a stretch along (x, y, z) = (0.71, −0.71, 0.00), against +0.46 for one across that. Of the +1.51, +0.56 comes from the electrons with the atoms held, and +0.95 from the atoms' shifts, to which the vibration at 270 cm⁻¹ (59% Ti and 40% Mn, by kinetic energy) gives +1.09. The harvesting figure e₃₁,f²/ε is up to 5.6 GPa, with the normal along (x, y, z) = (0.42, 0.42, 0.80), where the film's relative permittivity is 45.9.", "In size, the largest longitudinal d is 6.5 pC/N, along [111]. The largest voltage coefficient g of a plate with electrodes on its faces, which is d over the free crystal's permittivity, both along its normal, is 15.8 mV m/N, along [111]. The largest shear coefficient of any cut is 11.3 pC/N in size, with the field along [001], and the shear in the plane normal to the field. The crystal isn't polar, so an equal pressure on all sides gives no polarisation."]}, "run_times": {"this_property": ["r²SCAN DFPT Γ-point phonons, permittivity and Born charges with their ground state (4 atoms, 9×9×9 k-mesh, further k-points of its own for the field's response): 25 s on 4 vCPUs (AMD EPYC).", "r²SCAN single point with Berry-phase polarisation, 3 runs (4 atoms, 11×11×11 k-mesh): 9 to 20 s each on 4 vCPUs (Intel Xeon), summing to 49 s.", "Together these used 4.9 vCPU-minutes."]}}